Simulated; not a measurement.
{"formula": "NaGaTe2", "space_group": "I4/mcm", "property": "electronic permittivity and Born charges", "method": {"name": "HSE06 perturbation theory, with the ions held, on the structure from r²SCAN+rVV10", "program": "dft", "known_error": "In our tests of HSE06 on 19 crystals without moments, the electronic permittivity was typically 2% from the measured one, and at worst 35% too low."}, "notes": ["Those differ slightly, which adds to the error of any difference between the runs, and can by itself fail a check.", "The structure's stability wasn't tested in HSE06.", "The values leave out spin–orbit coupling."], "caution": "Some of these results are doubtful; see the notes after them.", "values": {"electronic_permittivity": null, "refractive_index": null, "principal_refractive_indices": null, "birefringence": null, "reflectance_below_the_gap": null, "electronic_polarisability_Å3_per_formula_unit": null, "electronic_permittivity_tensor": null, "born_charges_e": null}, "structure": {"cell": {"a": 8.159, "c": 6.807}, "sites": [["Na", "4a", 0, 0, 0.25], ["Ga", "4b", 0, 0.5, 0.25], ["Te", "8h", 0.1755, 0.6755, 0]], "relaxed_in": "r²SCAN+rVV10", "starting_structure": "a calculated one from the Materials Project"}, "ground_state": {"method": "r²SCAN+rVV10", "program": "dft", "energy_above_hull_meV_per_atom": 0, "magnetic_order": "none"}, "notes_on_the_results": {"notes": ["The numbers that follow are only as calculated, and are too unsure to count as results. The response to a field didn't converge with the k-points of our usual mesh, and no finer one was run.", "Electronic permittivity ε∞, with the ions held: 6.69 in the plane of a and b and 8.94 along c, with a mean of 7.44. Well below the gap and above the vibrations, the mean gives a refractive index of 2.727, and the birefringence is 0.404, with the higher index for a field along c.", "Born charges in e, as means over directions: Na +1.45 (principal values +1.16, +1.59 and +1.59), Ga +2.76 (principal values +2.24, +2.24 and +3.81), Te −2.11 (principal values −2.48, −2.20 and −1.63).", "Where the gap without exact exchange is narrow or closed, as it is here, HSE06's electronic permittivity can be far off.", "The remaining notes are on the crystal's structure and ground state.", "An estimate puts this formula's other structure higher. It rests on a stored DFT result in the DFT code's r²SCAN, shifted by a fit to the scale of the DFT code's r²SCAN+rVV10. Only the shift depends on a structure that a learned potential relaxed.", "In r²SCAN+rVV10, a gap as narrow as this crystal's is often half the real one, or less."]}, "run_times": {"this_property": ["HSE06 single point (8 atoms, 32 k-points): 11 s on 16 vCPUs (AMD EPYC).", "HSE06 DFPT permittivity and Born charges with their ground state (8 atoms, 32 k-points): 4.5 min on 16 vCPUs (AMD EPYC).", "r²SCAN DFPT permittivity and Born charges with their ground state (8 atoms, 32 k-points): 3.4 min on 4 vCPUs (Intel Xeon).", "r²SCAN DFPT permittivity and Born charges with their ground state (8 atoms, 192 k-points, further k-points of its own for the field's response): 30 s on 16 vCPUs (AMD EPYC).", "Together these used 96 vCPU-minutes."]}}